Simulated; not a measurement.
{"formula": "TiGa", "space_group": "P4/mmm", "property": "optical response and colour of a metal", "method": {"name": "r²SCAN", "program": "dft", "known_error": "In our tests on 21 metals, its reflectance near 633 nm missed the measured one by 4 percentage points in the median, but by 19 to 28 in copper, TiN and AuAl₂, and in an earlier test by 38 in VN."}, "notes": ["The spectrum is that of independent particles, without local fields or spin–orbit coupling. The free electrons' damping isn't calculated, but taken as 0.1 eV. The transitions between bands are smeared by 0.1 eV, and their lifetimes, which would smooth peaks and dips, are left out.", "A reflectance is a flat surface's at normal incidence, and the colour is that of its mirror reflection in daylight. They and ε are means over polarisations. The film is free-standing and has that mean ε, and the sunlight is AM1.5G. The sphere is far smaller than the wavelength, and a value for a range is a mean over photon energy.", "The lowest plasmon is taken as the first energy at which ε₁ rises through zero with an ε₂ under 2, or under 5 if that zero is sharp. The strongest peak of energy loss can lie far higher. Over 8 eV ε₁ often grazes zero, so the plasmon can be many eV wide, and another zero could have counted. Its energy hasn't been tested against measurement."], "structure": {"cell": {"a": 2.795, "c": 3.95}, "sites": [["Ti", "1a", 0, 0, 0], ["Ga", "1d", 0.5, 0.5, 0.5]], "relaxed_in": "r²SCAN", "starting_structure": "a calculated one from the Materials Project"}, "values": {"unscreened_plasma_energy_of_free_electrons_eV": 5.06, "least_unscreened_plasma_energy_over_polarisations_eV": 4.42, "polarisation_of_plasmon_and_onset": "across c", "lowest_plasmon_eV": 15.91, "interband_onset_eV": null, "reflectance_percent": {"450 nm": 46, "550 nm": 47, "633 nm": 49, "650 nm": 49}, "permittivity_at_633_nm": {"ε1": 2.9, "ε2": 17}, "interband_ε2": {"0.5 eV": 21, "0.75 eV": 19, "1 eV": 16, "1.25 eV": 22, "1.5 eV": 20, "2 eV": 17, "3 eV": 14, "5 eV": 14}, "colour_CIELAB": {"L*": 74, "a*": 1, "b*": 1, "C*": 2}, "sunlight_absorbed_by_an_opaque_piece_percent": 47, "daylight_through_a_10_nm_film_percent": 27, "width_of_hyperbolic_range_eV": 0.0, "absorption_of_a_small_sphere_in_water_um2_per_um3": {"400 to 700 nm": 14, "700 to 1350 nm": 6.5}, "mean_interband_ε2_from_800_to_2500_nm": 20}, "ground_state": {"method": "r²SCAN", "program": "dft", "energy_above_hull_meV_per_atom": 0, "magnetic_order": "none"}, "notes_on_the_results": {"notes": ["The free electrons' plasma energy is 5.06 eV (5.3 across c and 4.4 along c). The plasmon is given for light polarised across c, where the crystal conducts best. That polarisation's ε₁ first rises through zero at 1.23 eV, but with an ε₂ of 18 that is too damped to count as a plasmon. The lowest zero that is sharp, or has little loss, is the plasmon at 15.91 eV.", "Up to 8 eV, the mean ε₂ of the transitions between bands has local peaks of 24 at 0.6 eV, 22 at 1.3 eV and 16 at 5.8 eV. For light polarised across c, the ε₂ of the transitions between bands is already over 1 at 0.3 eV, the lowest energy that is looked at, so no onset is given. A clear window, in which it stays under 1 just above the plasmon, is looked for only where the plasmon lies under 5 eV.", "Between 0.5 and 5 eV, a small sphere of it in water absorbs with its most prominent peak at 4.38 eV, where its cross-section for each volume is 37 μm² per μm³ and ε is 1.9 + 9.1i for the polarisation that absorbs most. The sphere's plasmon needs ε₁ near −3.5 and a small ε₂.", "From 5.54 eV to 6.21 eV, ε₁ is negative for one polarisation and positive for another, and that is the widest of several such stretches. But to count as hyperbolic it has to be larger in size than ε₂ in both, and no such range is 0.05 eV wide. Within that stretch it comes nearest at 5.78 eV, where ε is −4.4 + 18i across c and 2.8 + 12i along c."]}, "run_times": {"this_property": ["r²SCAN single point with independent-particle optics (2 atoms, 1,792 k-points, 16 empty bands): 7.4 min on 4 vCPUs (Intel Xeon)."]}}